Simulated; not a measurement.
{"formula": "AuSnTe", "space_group": "P3m1", "property": "relaxed structure and formation energy", "method": {"name": "r²SCAN+rVV10", "program": "dft"}, "notes": ["A learned potential took the relaxation's first steps, and DFT finished it. No distortion of lower symmetry was looked for, except any that an order of spins or orbitals brings, so the crystal may be unstable against one.", "The values with spin–orbit coupling rest on a further run, with no atom moved. All the others leave it out.", "The hull is built from a list of measured and predicted phases of these elements, in the same method. Most of those were relaxed by a learned potential and then loosely by DFT, which in a few left the potential's cell as it was.", "In our tests the cohesive energies of 22 transition metals missed by 0.4 eV per atom on average, and a compound carries its elements' errors in proportion.", "The states at the Fermi level are averaged over about 0.1 eV.", "The formation energy is relative to fcc Au, grey Sn and trigonal Te."], "structure": {"cell": {"a": 4.135, "c": 5.107}, "sites": [["Au", "1a", 0, 0, 0], ["Sn", "1b", "1/3", "2/3", 0.2853], ["Te", "1c", "2/3", "1/3", 0.6884]], "relaxed_in": "r²SCAN+rVV10", "before_relaxation": {"source": "a calculated one from the Alexandria database", "space_group": "P3m1", "cell": {"a": 4.218, "c": 5.118}, "sites": [["Au", "1a", 0, 0, 0], ["Sn", "1b", "1/3", "2/3", 0.2864], ["Te", "1c", "2/3", "1/3", 0.6939]]}}, "values": {"formation_energy_eV_per_atom": -0.168, "energy_above_hull_meV_per_atom": 28, "cohesive_energy_eV_per_atom": 3.43, "band_gap_eV": 0.0, "states_at_fermi_level_per_eV_per_atom": 0.37, "unenhanced_sommerfeld_coefficient_mJ_per_K2_per_mol_of_atoms": 0.87, "density_g_per_cm3": 9.73, "volume_Å3_per_atom": 25.21, "magnetic_order": "none", "formation_energy_with_spin_orbit_eV_per_atom": -0.163, "band_gap_with_spin_orbit_eV": 0.0, "states_at_fermi_level_with_spin_orbit_per_eV_per_atom": 0.38, "dimensions_of_bonding": 3, "is_polar": true, "nearest_neighbours_Å": {"Au–Sn": 2.8, "Au–Te": 2.87}, "neighbours": {"Au": "3 Sn at 2.80 Å and 3 Te at 2.87 Å", "Sn": "3 Au at 2.80 Å and 3 Te at 3.15 Å", "Te": "3 Au at 2.87 Å and 3 Sn at 3.15 Å [TeAu₃Sn₃ octahedron, angles 82 to 93°]"}, "lowest_mixture_of_other_formulas": [{"formula": "SnTe", "space_group": "Fm-3m", "share_of_atoms": 0.667, "formation_energy_eV_per_atom": -0.283, "structure_is_from": "the Materials Project"}, {"formula": "Au", "share_of_atoms": 0.333}], "energy_above_that_mixture_meV_per_atom": 21}, "notes_on_the_results": {"notes": ["Through its 3 Te, Au shares edges with 3 Sn, and corners with 6 Au (Au–Te–Au 92°) and 3 Sn. Through its 3 Te, Sn shares edges with 3 Au, and corners with 3 Au and 6 Sn (Sn–Te–Sn 82°).", "The crystal lies 28 meV per atom above another structure of this formula, one built by analogy with a form of PtSnTe, in space group P2_13. That structure has a formation energy of −0.196 eV per atom and 25.9 Å³ per atom, and is listed with 12 atoms in its primitive cell. On its own mesh of k-points, that structure's gap is zero in r²SCAN+rVV10.", "No lower state came from starting with parallel spins."], "on_the_method": {"known_error": "On compounds with a large volume per atom in our tests, it missed measured formation enthalpies by 0.06 eV per atom and volumes by 1.7% on average. Its competing phases and elements may have used any of our builds. Put on one zero, their energies agreed within 0.13 meV per atom in nine of ten, but about one magnetic run in fifty ended in another state."}}, "run_times": {"relaxation_and_ground_state": ["The learned potential PET-MAD, first guess at the structure, which DFT may not use (3 atoms): 11 s on 4 vCPUs (AMD EPYC).", "r²SCAN+rVV10 single point, 4 runs (3 atoms): from 8 s (525 k-points, light settings) to 13 s (525 k-points, spin-polarised, light settings) on 4 vCPUs (Intel Xeon), summing to 42 s.", "r²SCAN+rVV10 relaxation (3 atoms, 486 k-points, 7 steps): 19 s on 4 vCPUs (Intel Xeon).", "r²SCAN+rVV10 relaxation (3 atoms, 3,328 k-points, 5 steps): 19 s on 16 vCPUs (Intel Xeon).", "r²SCAN+rVV10 single point with band energies (3 atoms, 800 k-points, bands at 330 k-points): 22 s on 4 vCPUs (Intel Xeon).", "r²SCAN+rVV10 single point with density of states (3 atoms, 2,112 k-points): 28 s on 4 vCPUs (Intel Xeon).", "r²SCAN+rVV10+SOC single point with density of states (3 atoms, 2,112 k-points): 19 s on 16 vCPUs (Intel Xeon).", "Together these used 18 vCPU-minutes."]}}